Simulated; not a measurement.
{"formula": "SrZn2O3", "space_group": "Immm", "property": "point defect", "of": {"defect": "La on Sr's site"}, "method": {"name": "HSE06 supercell at one k-point, with the atoms held where r²SCAN left them after a search in PBEsol, and corrected for its size", "program": "VASP 6.6.1, with our DFT code for the band gap and the permittivities, and pydefect 0.10.1 for the correction", "known_error": "Twenty donors' levels were 0.13 eV from measured ones on average, but the eight deeper than 0.1 eV were 0.3 off and the worst 1.2."}, "notes": ["Charges from +1 to −1 were calculated, in a supercell of 54 atoms whose images lie 9.6 Å apart. There, at one mean-value k-point, away from Γ, VASP relaxed ten defect structures with PBEsol, and then, with r²SCAN, the best at each charge that the defect held. A relaxation stops, often at its first step in the second functional, once it is predicted to gain under 4 meV more in the first or 8 meV in the second, and that gain is counted. One that runs out of steps may have up to 50 meV left. The size correction (after Kumagai and Oba) uses a static permittivity of 13 to 31 by axis.", "Only the nearest neighbours are listed, so longer bonds may be left out.", "The remaining notes are on the crystal's structure and ground state.", "The gap of an oxide of Zn, Cd, In or tetravalent Sn in r²SCAN is often half the real one."], "caution": "Some of these results are doubtful; see the notes after them.", "values": {"host_band_gap_eV": 2.98, "stable_charges": [1, 0], "transition_levels": [{"charges": "+1/0", "above_valence_band_eV": 2.97, "below_conduction_band_eV": 0.01, "kind": "shallow donor"}]}, "structure": {"cell": {"a": 3.322, "b": 4.261, "c": 10.433}, "sites": [["Sr", "2a", 0, 0, 0], ["Zn", "4i", 0, 0, 0.3119], ["O", "2c", 0.5, 0.5, 0], ["O", "4j", 0.5, 0, 0.1986]], "relaxed_in": "r²SCAN", "starting_structure": "a calculated one from the Open Quantum Materials Database"}, "ground_state": {"method": "r²SCAN", "program": "our DFT code", "energy_above_hull_meV_per_atom": 33, "magnetic_order": "none"}, "notes_on_the_results": {"notes": ["VASP then ran HSE06 on two of the defect's structures and on the perfect cell, with the atoms held. Those are the states that were stable in r²SCAN or might become so, with any other spin that lay lowest in PBEsol but that neither of the two could hold, and the hybrid hasn't tested any other charge. The valence-band top is the perfect cell's highest level, moved by r²SCAN's step from its k-point to the true top, and the gap of 3.0 eV is HSE06's by our DFT code.", "As the Fermi level rises through the gap, the defect's charge goes from +1 to 0. (+1/0) is shallow: no deeper state of its electron was found, and a hydrogen-like model with a calculated band mass of 0.31 free-electron masses binds it by roughly 0.01 eV. No negative state was found to be stable in the gap.", "Counting from the valence-band top, the study from r²SCAN's energies, in the same gap, has (+1/0) shallow, about 0.01 eV from the conduction-band bottom by a hydrogen-like model.", "At a charge of +1, it has 8 O at 2.56 to 2.61 Å, where Sr had 8 O at 2.66 to 2.70 Å.", "In HSE06 some of the charge is in a band at a charge of 0, so that state is left out.", "Where La has a partly filled d or f shell, its levels are less sure, since its structures and spins come from semilocal functionals, and a hybrid too can misplace such a shell. At a charge of −1 the extra electrons spread widely from each of the search's usual starting structures that settled in PBEsol, whose conduction band lies too low. So four distorted starting structures were relaxed again at a k-point where that band lies 0.81 eV higher. None gave a settled structure with those electrons localised in the gap. A DX centre isn't ruled out.", "These further numbers aren't settled. A state at a charge of 0 isn't counted, since some of the charge is in a band. If it is counted, then by HSE06's own states, at +1 and 0, (+1/0) lies 0.51 eV inside the conduction band. The energy of so spread an electron depends on the cell. At its one k-point, the perfect crystal's lowest empty level lies 0.86 eV above the conduction-band bottom, and the electron gains up to 0.20 eV by exchange with itself.", "A shallow level's depth isn't the hybrid's own, since the model takes its mass and permittivity from the study in r²SCAN. HSE06 often makes so wide a gap too narrow, by a few tenths of an eV or, in the widest, by over 2 eV, so levels may lie further from one edge or both than is given, and one just inside the true gap may be missed."]}, "run_times": {"this_property": ["Our DFT code, r²SCAN single point (6 atoms, 144 k-points): 5 s on 4 vCPUs (AMD EPYC).", "Our DFT code, HSE06 single point with band energies (6 atoms, 144 k-points, bands at 1 k-point): 15 s on 16 vCPUs (AMD EPYC).", "Our DFT code, r²SCAN single point with band energies (6 atoms, 243 k-points, bands at 4 k-points): 7 s on 4 vCPUs (AMD EPYC).", "Our DFT code, r²SCAN DFPT Γ-point phonons, permittivity and Born charges with their ground state (6 atoms, 200 k-points, further k-points of its own for the field's response): 13 s on 16 vCPUs (AMD EPYC).", "pydefect, finite-size charge corrections, 10 runs: 2 to 3 s each on 4 vCPUs, summing to 27 s.", "Its runs, timed or not, include those on the perfect crystal, and the semilocal search for the defect's structures."]}}